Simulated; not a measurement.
{"formula": "KU2O6", "space_group": "F-43m", "property": "effective masses", "method": {"name": "r²SCAN+U without spin–orbit coupling or phonons, as the bare bands' conductivity masses, averaged over each edge's carriers at 300 K", "program": "The DFT code and BoltzTraP2 26.3.1"}, "notes": ["The distance to the next band is the least at one k-point, among the states within 0.1 eV of the edge.", "A density-of-states mass is that of one band with both spins which would hold as many carriers.", "The moments are held in their order, which a real crystal may have lost at 300 K. Another order, even of nearly the same energy, can halve or double a heavy mass.", "Values are capped at 50 mₑ. A heavier mass is only rough, and the interpolation's noise can make it far too light.", "These masses can depend strongly on the U, and with the same U two codes differed by a quarter in one of our tests. Real carriers in such a crystal may hop as small polarons, which are left out.", "In reality an actinide's 5f bands are much changed by spin–orbit coupling and by correlation, which are left out, so the figures for any edge that is made of them are only a rough guide.", "The remaining notes are on the crystal's structure and ground state.", "The ground state's moments on uranium are the spins alone, without the orbital moments that spin–orbit coupling brings. The real moments on uranium, and their order, may be quite different, or they may vanish.", "In our tests on UO₂, CeO₂ and CeF₃, the gap in r²SCAN+U was about 1 to 3 eV too narrow (against the measured gaps in Chen and Kaltsoyannis, J. Phys. Chem. C 126, 11426, 2022; Lukens et al., Chemical Science, 2023; and Itoh et al., Journal of Luminescence, 2009).", "With spin–orbit coupling a gap in r²SCAN+U is usually too narrow, so it needn't be nearer the real one than the gap without.", "r²SCAN+U can choose the wrong magnetic order, or give one to a crystal that really has none.", "With a U, an order of the f orbitals can distort a crystal far more than it really does."], "caution": "Some of these results are doubtful; see the notes after them.", "values": {"electron_mass_mₑ": "over 50", "electron_density_of_states_mass_mₑ": 29, "effective_density_of_conduction_states_at_300_K_per_cm3": 3.9e+21, "conduction_bottom_at": "Γ", "distance_to_the_next_conduction_band_of_its_spin_eV": 0.29, "distance_to_the_conduction_bottom_of_the_other_spin_eV": 0.06, "hole_mass_mₑ": "over 50", "hole_density_of_states_mass_mₑ": 37, "effective_density_of_valence_states_at_300_K_per_cm3": 5.7e+21, "valence_top_at": "W", "distance_to_the_next_valence_band_of_its_spin_eV": 0.83, "distance_to_the_valence_top_of_the_other_spin_eV": 0.78}, "structure": {"cell": {"a": 8.459}, "sites": [["K", "4a", 0, 0, 0], ["U", "4c", 0.25, 0.25, 0.25], ["U", "4d", 0.75, 0.75, 0.75], ["O", "24g", 0.0041, 0.25, 0.25]], "relaxed_in": "r²SCAN+U (U = 1 eV on uranium)", "starting_structure": "a calculated one, made by putting other elements into a structure from the Materials Project or the Crystallography Open Database and relaxing it with the learned potential PET-OMat"}, "ground_state": {"method": "r²SCAN+U", "program": "dft", "energy_above_hull_meV_per_atom": 45, "magnetic_order": "ferromagnetic", "kind_of_order_is_decided_in_this_method": false}, "notes_on_the_results": {"notes": ["Electrons, whose edge lies at Γ: 750 mₑ in all directions. Their density-of-states mass, that of one band with both spins which would hold as many carriers as all their valleys do, is 29.1 mₑ. At the edge's own wavevector, the next band of its spin lies 0.41 eV higher. Among the states within 0.1 eV of the edge, that vertical distance falls to about 0.29 eV. The other spin's edge lies about 0.06 eV higher.", "Holes, whose edge lies at W: 1300 mₑ in all directions. Their density-of-states mass, that of one band with both spins which would hold as many carriers as all their valleys do, is 37.1 mₑ. At the edge's own wavevector, the next band of its spin lies 1.57 eV lower. Among the states within 0.1 eV of the edge, that vertical distance falls to about 0.83 eV. The other spin's edge lies about 0.78 eV lower.", "The gap of these bands, 1.52 eV, is well under HSE06's, 3.00, so their edges may be other states than the real ones, or have other shapes.", "The remaining notes are on the crystal's structure and ground state.", "The crystal's structure is within 0.1 Å of space group Fm-3m.", "The crystal's relaxation began in space group Fm-3m with 9 atoms in the primitive cell, and didn't keep that symmetry.", "The magnetic order is undecided, since the lowest states are too close to rank with confidence."], "on_the_method": {"known_error": "We have no test on magnets or on bands as narrow as its electrons' and holes', whose masses depend strongly on the functional and the U, and whose real carriers often hop as small polarons."}}, "run_times": {"this_property": ["r²SCAN+U single point with band energies, 2 runs (9 atoms, 432 k-points, spin-polarised): 53 s (bands at 20 k-points) and 74 s (bands at 47 k-points) on 4 vCPUs (Intel Xeon).", "r²SCAN+U single point with band energies, 2 runs (9 atoms, 432 k-points, bands at 320 k-points, spin-polarised): 46 to 63 s each on 16 vCPUs (Intel Xeon).", "BoltzTraP2, band interpolation and Boltzmann transport (9 atoms, 12 bands, 27 irreducible k-points): 7 s on 4 vCPUs (AMD EPYC).", "Together these used 38 vCPU-minutes."]}}